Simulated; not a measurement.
{"formula": "LaPd5P", "space_group": "P4/mmm", "property": "optical response and colour of a metal", "method": {"name": "r²SCAN", "program": "dft", "known_error": "In our tests on 21 metals, its reflectance near 633 nm missed the measured one by 4 percentage points in the median, but by 19 to 28 in copper, TiN and AuAl₂, and in an earlier test by 38 in VN."}, "notes": ["The spectrum is that of independent particles, without local fields or spin–orbit coupling. The free electrons' damping isn't calculated, but taken as 0.1 eV. The transitions between bands are smeared by 0.1 eV, and their lifetimes, which would smooth peaks and dips, are left out.", "A reflectance is a flat surface's at normal incidence, and the colour is that of its mirror reflection in daylight. They and ε are means over polarisations. The film is free-standing and has that mean ε, and the sunlight is AM1.5G. The sphere is far smaller than the wavelength, and a value for a range is a mean over photon energy. The dip is the lowest clear local minimum from 390 to 750 nm, and its place is only rough.", "r²SCAN misplaces the f levels of La, so the transitions from or to them are unreliable.", "The lowest plasmon is taken as the first energy at which ε₁ rises through zero with an ε₂ under 2, or under 5 if that zero is sharp. The strongest peak of energy loss can lie far higher. Over 8 eV ε₁ often grazes zero, so the plasmon can be many eV wide, and another zero could have counted. Its energy hasn't been tested against measurement."], "structure": {"cell": {"a": 4.09, "c": 7.176}, "sites": [["La", "1a", 0, 0, 0], ["Pd", "1c", 0.5, 0.5, 0], ["Pd", "4i", 0, 0.5, 0.3069], ["P", "1d", 0.5, 0.5, 0.5]], "relaxed_in": "r²SCAN", "starting_structure": "a calculated one from the Alexandria database"}, "values": {"unscreened_plasma_energy_of_free_electrons_eV": 3.42, "least_unscreened_plasma_energy_over_polarisations_eV": 3.29, "polarisation_of_plasmon_and_onset": "none, as they are those of the mean ε", "lowest_plasmon_eV": 21.54, "interband_onset_eV": null, "reflectance_percent": {"450 nm": 46, "550 nm": 53, "633 nm": 50, "650 nm": 50}, "permittivity_at_633_nm": {"ε1": 7.0, "ε2": 21}, "dip_in_reflectance": {"wavelength_nm": 690, "reflectance_percent": 49}, "interband_ε2": {"0.5 eV": 38, "0.75 eV": 21, "1 eV": 20, "1.25 eV": 22, "1.5 eV": 20, "2 eV": 21, "3 eV": 12, "5 eV": 10}, "colour_CIELAB": {"L*": 77, "a*": -5, "b*": 6, "C*": 8}, "sunlight_absorbed_by_an_opaque_piece_percent": 49, "daylight_through_a_10_nm_film_percent": 22, "width_of_hyperbolic_range_eV": 0.0, "absorption_of_a_small_sphere_in_water_um2_per_um3": {"400 to 700 nm": 15, "700 to 1350 nm": 5.2}, "mean_interband_ε2_from_800_to_2500_nm": 23}, "ground_state": {"method": "r²SCAN", "program": "dft", "energy_above_hull_meV_per_atom": 97, "magnetic_order": "none"}, "notes_on_the_results": {"notes": ["The free electrons' plasma energy is 3.42 eV (3.5 across c and 3.3 along c). The mean ε₁ first rises through zero at 0.83 eV, but with an ε₂ of 20 that is too damped to count as a plasmon. The lowest zero that is sharp, or has little loss, is the plasmon at 21.54 eV.", "The mean ε₂ of the transitions between bands is already over 1 at 0.3 eV, the lowest energy that is looked at, so no onset is given. A clear window, in which it stays under 1 just above the plasmon, is looked for only where the plasmon lies under 5 eV.", "At 633 nm, depending on the polarisation, it reflects 52% across c and 48% along c, a contrast of 4 points.", "The absorption of a small sphere of it in water has no strong, clear peak between 0.5 and 5 eV, but rises to 49 μm² per μm³ by 5 eV. The sphere's plasmon needs ε₁ near −3.5 and a small ε₂.", "From 3.69 eV to 5.04 eV, ε₁ is negative for one polarisation and positive for another, and that is the widest of several such stretches. But to count as hyperbolic it has to be larger in size than ε₂ in both, and no such range is 0.05 eV wide. Within that stretch it comes nearest at 4.43 eV, where ε is 3.3 + 12i across c and −2.8 + 10i along c."]}, "run_times": {"this_property": ["r²SCAN single point with independent-particle optics (7 atoms, 486 k-points, 127 bands, k·p interpolation between the k-points): 1.7 min on 4 vCPUs (Intel Xeon)."]}}